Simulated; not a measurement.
{"series": "Core levels after adsorption of compounds of Co on bare Si(100), with buckled dimers (p(2×2))", "what_changes": "the ligands", "about": "These values are gathered from the members' own records, and the series may have further members that aren't given here. A pair of members is compared in the methods that have both. The methods disagree on it if two put it in opposite orders, each by more than any stated margin, and it's otherwise too close to tell if one is within that margin. Signs are counted likewise. A percentage is null where the mean size is within the margin. Agreement between methods doesn't show that they're right.", "quantities": [{"quantity": "Co 2p3/2 binding energy from the clean face's vacuum level, in eV", "methods_and_checks": ["Plane-wave PAW DFT in VASP 6.6.1, as the difference of total energies with and without a core hole, corrected on a surface for the hole's periodic images. Each functional takes the same structure, which r²SCAN+rVV10 in our DFT code relaxed, mostly from a learned potential's proposal. Each element's binding energies are tied to one measured line, so the functionals' agreement on their size shows little, and it's their changes between members that test them. The runs have a frozen core, and on our test molecules r²SCAN's 2p shifts of Al, Si, P and S were on average 6 to 7% larger than all-electron PySCF's, by up to 0.6 eV, and some metals' were off by as large a share or more. A small shift whose initial- and final-state parts nearly cancel can be off by a larger one. A member with unlike atoms of an element gives the sort that its note names. Unless the quantity names an element, that atom can be of another element from one member to the next, as the one that binds comes first. Outside metals each face has its own zero, its vacuum level, so a change of binding energy between faces includes that of their potentials, and spectra wouldn't show it as it stands. Members can differ in their site and coverage, and their own records have the known errors."], "members": [{"member": "Co(CO)3(NO)", "note": "2p3/2 of Co in Co(CO)3(NO), bonded to 3 C and N, and to Si of the surface; its sort is unchecked against measurements", "r²SCAN": 785.26, "HSE06": 785.35, "PBEsol": 785.06}, {"member": "CoCp(CO)2", "note": "2p3/2 of Co in CoCp(CO)2, bonded to 6 C, and to Si of the surface; its own record has a doubt; its sort is unchecked against measurements. Its energy was slow to settle, probably as electrons drifted into a level that the hole pulls down, so every functional's value may include some or all of that transfer.", "HSE06": 786.23, "PBEsol": 785.98}]}, {"quantity": "shift of the named atom's line from the free molecule's, in eV", "methods_and_checks": ["Plane-wave PAW DFT in VASP 6.6.1, as the difference of total energies with and without a core hole, corrected on a surface for the hole's periodic images. Each functional takes the same structure, which r²SCAN+rVV10 in our DFT code relaxed, mostly from a learned potential's proposal. Each element's binding energies are tied to one measured line, so the functionals' agreement on their size shows little, and it's their changes between members that test them. The runs have a frozen core, and on our test molecules r²SCAN's 2p shifts of Al, Si, P and S were on average 6 to 7% larger than all-electron PySCF's, by up to 0.6 eV, and some metals' were off by as large a share or more. A small shift whose initial- and final-state parts nearly cancel can be off by a larger one. A member with unlike atoms of an element gives the sort that its note names. Unless the quantity names an element, that atom can be of another element from one member to the next, as the one that binds comes first. Outside metals each face has its own zero, its vacuum level, so a change of binding energy between faces includes that of their potentials, and spectra wouldn't show it as it stands. Members can differ in their site and coverage, and their own records have the known errors."], "members": [{"member": "Co(CO)3(NO)", "note": "2p3/2 of Co in Co(CO)3(NO), bonded to 3 C and N, and to Si of the surface; counted from free Co(CO)3(NO)'s Co bonded to N and 3 C; its sort is unchecked against measurements", "r²SCAN": -2.5, "HSE06": -2.22, "PBEsol": -2.63}, {"member": "CoCp(CO)2", "note": "2p3/2 of Co in CoCp(CO)2, bonded to 6 C, and to Si of the surface; counted from free CoCp(CO)2's Co bonded to 7 C; its own record has a doubt; its sort is unchecked against measurements. Its energy was slow to settle, probably as electrons drifted into a level that the hole pulls down, so every functional's value may include some or all of that transfer.", "HSE06": -0.25, "PBEsol": -0.45}]}, {"quantity": "O 1s binding energy from the clean face's vacuum level, in eV", "methods_and_checks": ["Plane-wave PAW DFT in VASP 6.6.1, as the difference of total energies with and without a core hole, corrected on a surface for the hole's periodic images. Each functional takes the same structure, which r²SCAN+rVV10 in our DFT code relaxed, mostly from a learned potential's proposal. Each element's binding energies are tied to one measured line, so the functionals' agreement on their size shows little, and it's their changes between members that test them. The runs have a frozen core, and on our test molecules r²SCAN's 2p shifts of Al, Si, P and S were on average 6 to 7% larger than all-electron PySCF's, by up to 0.6 eV, and some metals' were off by as large a share or more. A small shift whose initial- and final-state parts nearly cancel can be off by a larger one. A member with unlike atoms of an element gives the sort that its note names. Unless the quantity names an element, that atom can be of another element from one member to the next, as the one that binds comes first. Outside metals each face has its own zero, its vacuum level, so a change of binding energy between faces includes that of their potentials, and spectra wouldn't show it as it stands. Members can differ in their site and coverage, and their own records have the known errors."], "members": [{"member": "Co(CO)3(NO)", "note": "1s of O in Co(CO)3(NO), bonded to N, and to Si of the surface; its own record has a doubt; its sort is unchecked against measurements. Its energy was slow to settle, probably as electrons drifted into a level that the hole pulls down, so every functional's value may include some or all of that transfer.", "r²SCAN": 536.37, "HSE06": 536.33, "PBEsol": 536.44}, {"member": "CoCp(CO)2", "note": "1s of O in CoCp(CO)2, bonded to C; its own record has a doubt; its sort is unchecked against measurements. Its energy was slow to settle, probably as electrons drifted into a level that the hole pulls down, so every functional's value may include some or all of that transfer.", "HSE06": 538.6, "PBEsol": 538.45}]}, {"quantity": "C 1s binding energy from the clean face's vacuum level, in eV", "methods_and_checks": ["Plane-wave PAW DFT in VASP 6.6.1, as the difference of total energies with and without a core hole, corrected on a surface for the hole's periodic images. Each functional takes the same structure, which r²SCAN+rVV10 in our DFT code relaxed, mostly from a learned potential's proposal. Each element's binding energies are tied to one measured line, so the functionals' agreement on their size shows little, and it's their changes between members that test them. The runs have a frozen core, and on our test molecules r²SCAN's 2p shifts of Al, Si, P and S were on average 6 to 7% larger than all-electron PySCF's, by up to 0.6 eV, and some metals' were off by as large a share or more. A small shift whose initial- and final-state parts nearly cancel can be off by a larger one. A member with unlike atoms of an element gives the sort that its note names. Unless the quantity names an element, that atom can be of another element from one member to the next, as the one that binds comes first. Outside metals each face has its own zero, its vacuum level, so a change of binding energy between faces includes that of their potentials, and spectra wouldn't show it as it stands. Members can differ in their site and coverage, and their own records have the known errors."], "members": [{"member": "Co(CO)3(NO)", "note": "1s of C in Co(CO)3(NO), bonded to O and Co, and to Si of the surface; its own record has a doubt; its sort is unchecked against measurements. Its energy was slow to settle, probably as electrons drifted into a level that the hole pulls down, so every functional's value may include some or all of that transfer.", "r²SCAN": 291.17, "HSE06": 291.48, "PBEsol": 291.17}, {"member": "CoCp(CO)2", "note": "1s of C in CoCp(CO)2, bonded to H and 2 C, and to Si of the surface; its own record has a doubt; its sort is unchecked against measurements", "r²SCAN": 289.55, "HSE06": 289.56, "PBEsol": 289.61}], "agreement": {"margin": 0.1, "all methods": {"on_each_member's_sign": {"agree": 2, "disagree": 0}, "on_each_pair's_order": {"agree": 1, "disagree": 0}}, "HSE06 against r²SCAN": {"on_each_member's_sign": {"agree": 2, "disagree": 0}, "on_each_pair's_order": {"agree": 1, "disagree": 0}, "mean_difference": 0.16, "mean_absolute_difference_as_percent_of_the_mean_size": 0.1, "mean_absolute_difference_in_changes_between_members_as_percent_of_their_mean_size": 18.5}, "PBEsol against r²SCAN": {"on_each_member's_sign": {"agree": 2, "disagree": 0}, "on_each_pair's_order": {"agree": 1, "disagree": 0}, "mean_difference": 0.03, "mean_absolute_difference_as_percent_of_the_mean_size": 0.0, "mean_absolute_difference_in_changes_between_members_as_percent_of_their_mean_size": 3.7}}}, {"quantity": "shift from the substrate's own line, of a surface atom that the species has changed, in eV", "methods_and_checks": ["Plane-wave PAW DFT in VASP 6.6.1, as the difference of total energies with and without a core hole, corrected on a surface for the hole's periodic images. Each functional takes the same structure, which r²SCAN+rVV10 in our DFT code relaxed, mostly from a learned potential's proposal. Each element's binding energies are tied to one measured line, so the functionals' agreement on their size shows little, and it's their changes between members that test them. The runs have a frozen core, and on our test molecules r²SCAN's 2p shifts of Al, Si, P and S were on average 6 to 7% larger than all-electron PySCF's, by up to 0.6 eV, and some metals' were off by as large a share or more. A small shift whose initial- and final-state parts nearly cancel can be off by a larger one. A member with unlike atoms of an element gives the sort that its note names. Unless the quantity names an element, that atom can be of another element from one member to the next, as the one that binds comes first. Outside metals each face has its own zero, its vacuum level, so a change of binding energy between faces includes that of their potentials, and spectra wouldn't show it as it stands. Members can differ in their site and coverage, and their own records have the known errors."], "members": [{"member": "Co(CO)3(NO)", "note": "2p3/2 of surface Si bonded to 3 Si, and to O of the species; its sort is unchecked against measurements", "r²SCAN": 0.73, "HSE06": 0.77, "PBEsol": 0.65}, {"member": "CoCp(CO)2", "note": "2p3/2 of surface Si bonded to 3 Si, and to C of the species; its own record has a doubt; its sort is unchecked against measurements", "r²SCAN": 0.18, "HSE06": 0.19, "PBEsol": 0.16}], "agreement": {"margin": 0.1, "all methods": {"on_each_member's_sign": {"agree": 2, "disagree": 0}, "on_each_pair's_order": {"agree": 1, "disagree": 0}}, "HSE06 against r²SCAN": {"on_each_member's_sign": {"agree": 2, "disagree": 0}, "on_each_pair's_order": {"agree": 1, "disagree": 0}, "mean_difference": 0.025, "mean_absolute_difference_as_percent_of_the_mean_size": 5.5, "mean_absolute_difference_in_changes_between_members_as_percent_of_their_mean_size": 5.5}, "PBEsol against r²SCAN": {"on_each_member's_sign": {"agree": 2, "disagree": 0}, "on_each_pair's_order": {"agree": 1, "disagree": 0}, "mean_difference": -0.05, "mean_absolute_difference_as_percent_of_the_mean_size": 11.0, "mean_absolute_difference_in_changes_between_members_as_percent_of_their_mean_size": 10.9}}}]}